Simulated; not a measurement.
{"formula": "Na3SbS4", "space_group": "P-42_1c", "property": "phonon spectrum", "method": {"name": "harmonic phonons by finite displacements in r²SCAN", "program": "The DFT code for the forces and phonopy 4.13 for the interpolation, with our own scripts for the force constants and sums", "known_error": "In our tests of r²SCAN on insulators without moments, the highest optical frequency at Γ, without any longitudinal shift, was typically 1.3% from the measured one (91 crystals) and the entropy at 298 K 1.2% (62), with nine in ten within about 6 and 4%, but one soft polar mode was 30% too low."}, "notes": ["The force constants are from frozen waves at 6 distinct wavevectors, on a superlattice that is at least 14 Å across.", "The LO–TO splitting is from Born charges and ε∞ found by perturbation theory with r²SCAN.", "The optical frequencies at Γ are without the shift of the longitudinal modes.", "The sums over the modes are given whether or not the crystal survives to each temperature, and leave out anharmonicity and thermal expansion.", "An instability between the calculated wavevectors could be missed, as could a weak one to a uniform strain.", "The Debye temperature is that of a Debye spectrum with the same mean frequency, and can lie far from the usual one, which rests on the sound waves.", "The dispersion's lines are in the reciprocal axes of the conventional cell, and run from Γ up to the wave that doubles the primitive cell. A point with * is interpolated, which is least sure for the lowest branches, and can make a real mode imaginary. At ζ = 0 the longitudinal modes have their shift for that direction.", "The values leave out spin–orbit coupling.", "The remaining notes are on the crystal's structure and ground state.", "The gap in r²SCAN is typically 20 to 30% too narrow, by our tests."], "values": {"has_imaginary_modes": false, "highest_frequency_cm-1": 402, "optical_frequencies_at_gamma_cm-1": [27, 27, 58, 58, 72, 74, 77, 77, 77, 93, 93, 113, 113, 116, 123, 129, 129, 134, 137, 141, 141, 142, 142, 154, 159, 159, 162, 176, 177, 177, 180, 191, 196, 196, 196, 212, 212, 363, 366, 379, 380, 380, 391, 392, 392], "highest_longitudinal_frequency_at_gamma_cm-1": 402, "frequencies_at_zone_boundary_cm-1": {"Z": [24, 24, 33, 33, 60, 60, 67, 67, 68, 68, 96, 96, 106, 106, 113, 113, 113, 113, 127, 127, 133, 133, 134, 134, 137, 137, 164, 164, 169, 169, 171, 171, 179, 179, 201, 201, 203, 203, 208, 208, 364, 364, 383, 383, 386, 386, 396, 396], "X": [33, 33, 44, 44, 64, 64, 69, 69, 73, 73, 88, 88, 99, 99, 106, 106, 113, 113, 127, 127, 137, 137, 140, 140, 141, 141, 154, 154, 166, 166, 171, 171, 178, 178, 195, 195, 198, 198, 224, 224, 364, 364, 383, 383, 384, 384, 398, 398], "M": [35, 35, 56, 56, 61, 61, 74, 74, 86, 86, 86, 86, 96, 96, 110, 110, 119, 119, 119, 119, 135, 135, 138, 138, 143, 143, 152, 152, 161, 161, 168, 168, 193, 193, 195, 195, 199, 199, 204, 204, 364, 364, 381, 381, 385, 385, 394, 394], "R": [44, 44, 48, 48, 56, 56, 74, 74, 86, 86, 99, 99, 103, 103, 109, 109, 114, 114, 123, 123, 127, 127, 129, 129, 144, 144, 160, 160, 166, 166, 173, 173, 177, 177, 193, 193, 204, 204, 207, 207, 364, 364, 380, 380, 387, 387, 392, 392], "A": [55, 55, 55, 55, 72, 72, 86, 86, 86, 86, 88, 88, 107, 107, 107, 107, 119, 119, 121, 121, 121, 121, 125, 125, 140, 140, 146, 146, 166, 166, 171, 171, 193, 193, 196, 196, 196, 196, 202, 202, 365, 365, 383, 383, 386, 386, 386, 386]}, "dispersion_cm-1": {"(ζ, 0, 0)": {"ζ = 0": [0, 0, 0, 27, 27, 58, 70, 72, 74, 77, 77, 81, 93, 99, 113, 113, 116, 123, 129, 129, 134, 137, 141, 141, 142, 142, 154, 159, 159, 162, 176, 177, 178, 180, 191, 196, 196, 212, 212, 239, 363, 366, 379, 380, 391, 392, 392, 402], "ζ = 1/4*": [20, 22, 32, 44, 45, 62, 62, 73, 76, 77, 78, 83, 97, 99, 107, 112, 113, 119, 129, 131, 135, 136, 139, 139, 142, 144, 152, 161, 162, 163, 168, 175, 179, 180, 192, 193, 200, 206, 215, 235, 363, 365, 379, 381, 388, 389, 394, 401], "ζ = 1/2": [33, 33, 44, 44, 64, 64, 69, 69, 73, 73, 88, 88, 99, 99, 106, 106, 113, 113, 127, 127, 137, 137, 140, 140, 141, 141, 154, 154, 166, 166, 171, 171, 178, 178, 195, 195, 198, 198, 224, 224, 364, 364, 383, 383, 384, 384, 398, 398]}, "(ζ, ζ, 0)": {"ζ = 0": [0, 0, 0, 27, 27, 58, 70, 72, 74, 77, 77, 81, 93, 99, 113, 113, 116, 123, 129, 129, 134, 137, 141, 141, 142, 142, 154, 159, 159, 162, 176, 177, 178, 180, 191, 196, 196, 212, 212, 239, 363, 366, 379, 380, 391, 392, 392, 402], "ζ = 1/4*": [22, 36, 37, 51, 59, 64, 67, 68, 73, 75, 81, 87, 97, 101, 107, 110, 113, 115, 128, 133, 134, 136, 136, 139, 144, 148, 152, 153, 161, 165, 168, 172, 174, 184, 196, 199, 201, 206, 209, 226, 364, 365, 380, 381, 386, 389, 393, 399], "ζ = 1/2": [35, 35, 56, 56, 61, 61, 74, 74, 86, 86, 86, 86, 96, 96, 110, 110, 119, 119, 119, 119, 135, 135, 138, 138, 143, 143, 152, 152, 161, 161, 168, 168, 193, 193, 195, 195, 199, 199, 204, 204, 364, 364, 381, 381, 385, 385, 394, 394]}, "(0, 0, ζ)": {"ζ = 0": [0, 0, 0, 27, 27, 58, 58, 72, 77, 77, 77, 84, 93, 93, 113, 113, 116, 123, 129, 129, 134, 141, 141, 142, 142, 146, 154, 159, 159, 176, 177, 177, 180, 183, 191, 196, 196, 212, 212, 221, 363, 366, 380, 380, 391, 392, 392, 401], "ζ = 1/4*": [15, 15, 32, 32, 38, 55, 55, 74, 74, 78, 86, 92, 95, 95, 112, 112, 118, 120, 128, 131, 131, 136, 139, 139, 139, 140, 159, 163, 163, 172, 176, 176, 177, 182, 197, 197, 198, 208, 208, 217, 363, 365, 381, 381, 390, 390, 392, 399], "ζ = 1/2": [24, 24, 33, 33, 60, 60, 67, 67, 68, 68, 96, 96, 106, 106, 113, 113, 113, 113, 127, 127, 133, 133, 134, 134, 137, 137, 164, 164, 169, 169, 171, 171, 179, 179, 201, 201, 203, 203, 208, 208, 364, 364, 383, 383, 386, 386, 396, 396]}}, "density_of_states": {"bin_width_cm-1": 25, "percent_of_modes": [1, 6, 10, 10, 12, 15, 12, 10, 6, 0, 0, 0, 0, 0, 4, 12, 0]}, "mean_frequency_cm-1": 169, "mean_frequency_by_element_cm-1": {"Na": 124, "Sb": 163, "S": 204}, "debye_temperature_of_the_mean_frequency_K": 324, "widest_gap_cm-1": 124, "branch_groups": [{"branches": 40, "range_cm-1": [0, 239], "kinetic_energy_percent": {"Na": 45, "S": 44, "Sb": 11}}, {"branches": 2, "range_cm-1": [363, 366], "kinetic_energy_percent": {"S": 100}}, {"branches": 6, "range_cm-1": [379, 402], "kinetic_energy_percent": {"S": 76, "Sb": 24}}], "zero_point_energy_meV_per_atom": 31.4, "vibrational_free_energy_meV_per_atom": {"50 K": 30, "100 K": 26, "200 K": 4, "298 K": -28, "600 K": -169, "1000 K": -416}, "vibrational_entropy_J_per_K_mol_atoms": {"50 K": 5.0, "100 K": 13.7, "200 K": 26.9, "298 K": 35.9, "600 K": 52.7, "1000 K": 65.3}, "isochoric_heat_capacity_J_per_K_mol_atoms": {"50 K": 8.7, "100 K": 16.2, "200 K": 21.5, "298 K": 23.2, "600 K": 24.5, "1000 K": 24.8}, "isochoric_specific_heat_at_298_K_J_per_g_K": 0.582, "mean_on_site_force_constant_N_per_m": {"Na": 24, "Sb": 317, "S": 104}, "rms_displacement_along_one_axis_at_298_K_Å": {"Na": 0.213, "Sb": 0.123, "S": 0.156}, "rms_displacement_along_one_axis_at_0_K_Å": {"Na": 0.086, "Sb": 0.041, "S": 0.063}, "rms_displacement_by_axis_at_298_K_Å": {"Na": {"c": 0.2, "perpendicular to c": 0.22}, "Sb": {"c": 0.13, "perpendicular to c": 0.12}, "S": {"c": 0.166, "perpendicular to c": 0.151}}}, "structure": {"cell": {"a": 7.133, "c": 7.34}, "sites": [["Na", "2a", 0, 0, 0], ["Na", "4d", 0, 0.5, 0.0783], ["Sb", "2b", 0, 0, 0.5], ["S", "8e", 0.1702, 0.2104, 0.3191]], "relaxed_in": "r²SCAN", "starting_structure": "a measured one from the Crystallography Open Database"}, "ground_state": {"method": "r²SCAN", "program": "dft", "energy_above_hull_meV_per_atom": 0, "magnetic_order": "none"}, "notes_on_the_results": {"notes": ["The zone's boundary is listed only where a wave doubles the cell. The softest mode there has 59% of its kinetic energy on Na, 30% on S and 11% on Sb, and moves the atoms mostly perpendicular to c. Na moves furthest."]}, "run_times": {"this_property": ["r²SCAN single point (16 atoms, 128 k-points): 19 s on 4 vCPUs (AMD EPYC).", "r²SCAN single point, 57 runs: from 11 s (16 atoms, 128 k-points) to 67 s (32 atoms, 64 k-points) on 16 vCPUs, summing to 31 min.", "r²SCAN DFPT permittivity and Born charges with their ground state (16 atoms, 48 k-points, further k-points of its own for the field's response): 15 s on 16 vCPUs (AMD EPYC).", "phonopy, phonon spectrum and thermal properties from given force constants (16 atoms): 3 s on 4 vCPUs (Intel Xeon).", "phonopy, phonon density of states from given force constants (16 atoms): 2 s on 4 vCPUs (AMD EPYC).", "phonopy, phonon dispersion from given force constants (16 atoms): 2 s on 4 vCPUs (AMD EPYC).", "Together these used 8.2 vCPU-hours."]}}